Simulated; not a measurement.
{"formula": "UP2O6F2", "space_group": "P-3m1", "property": "altermagnetism and spin splitting", "method": {"name": "r²SCAN+rVV10", "program": "dft", "known_error": "Its classing of a given order agreed with a second analysis for all 137 antiferromagnets in our tests, so it is as sure as the calculated order and structure."}, "notes": ["These values belong to the calculated collinear order, which may well not be the real one, and another order would have others.", "The values leave out spin–orbit coupling.", "The remaining notes are on the crystal's structure and ground state.", "A partly filled 5f shell has several states in r²SCAN, and a calculation can end in one that is up to 0.1 eV per atom above the lowest, with another gap and another ranking of the magnetic orders.", "The moments on uranium are the spins alone, without the orbital moment, which opposes the spin and is usually as large or larger. The real moments on uranium, and their order, may be quite different, or they may vanish.", "r²SCAN puts the filled 5f levels of uranium too high and the empty ones too low, so the real gap may be much wider than r²SCAN's, as it was by 1.5 to 2 eV in our tests of three dioxides.", "With spin–orbit coupling a gap in r²SCAN+rVV10 is usually too narrow, so it needn't be nearer the real one than the gap without.", "r²SCAN+rVV10 can choose the wrong magnetic order, or give one to a crystal that really has none."], "caution": "The crystal's structure or ground state is in some doubt; see the notes after the results.", "structure": {"cell": {"a": 5.807, "c": 5.157}, "sites": [["U", "1a", 0, 0, 0], ["P", "2d", "1/3", "2/3", 0.3099], ["O", "6i", 0.1882, 0.8118, 0.2337], ["F", "2d", "1/3", "2/3", 0.6116]], "relaxed_in": "r²SCAN+rVV10", "starting_structure": "a calculated one, made by putting other elements into a structure from the Materials Project or the Crystallography Open Database and relaxing it with the learned potential PET-OMat"}, "values": {"is_altermagnet": false, "largest_spin_moment_within_a_sphere_μB": 1.68}, "ground_state": {"method": "r²SCAN+rVV10", "program": "dft", "energy_above_hull_meV_per_atom": 0, "magnetic_order": "antiferromagnetic"}, "notes_on_the_results": {"notes": ["In the calculated order, spins are opposed in all of the U–U pairs at 5.16 Å and in 2/3 at 5.81 Å. The real crystal's pattern can be another.", "It isn't an altermagnet, since a translation takes one spin's atoms to the other's, which makes the two spins' bands the same at every k-point. None of the orders that were searched is one.", "The remaining notes are on the crystal's structure and ground state.", "The crystal's relaxation moved far from the starting structure.", "In its magnetic order, a distortion strains the crystal by up to 1.2% and shifts atoms by up to 0.04 Å, which is averaged out in the structure that is given."]}}